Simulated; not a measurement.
{"formula": "TbPo", "space_group": "Fm-3m", "property": "plasma frequency and Fermi velocity", "method": {"name": "r²SCAN+rVV10", "program": "Our DFT code and BoltzTraP2 26.3.1", "known_error": "In our tests on 28 metals, its plasma frequencies missed the measured ones by 13% in the median and were mostly too high, most of all in the magnets Fe and FeSn, at 1.7 and 2.6 times the measured."}, "notes": ["BoltzTraP2 interpolated the bands from 120 irreducible k-points. The sums over the Fermi surface are at 300 K, without spin–orbit coupling. The plasma frequency is Drude's, unscreened. All electrons are taken to have one mean free path λ, which isn't calculated. Correlations that make electrons heavier are left out.", "The remaining notes are on the crystal's structure and ground state.", "A real form can lie above another if it is made at high pressure or temperature. DFT can also misrank two forms, as r²SCAN puts rutile above anatase, and hcp Co above bcc.", "Nearly all the compounds of Po from which the hull is built are copies of like elements' compounds, so a missing competing phase is likelier than usual.", "Tb is calculated as trivalent, with its 4f electrons held in the core, so their moment and levels are left out. Its PAW file is pslibrary's, regenerated with an added f projector that was set by agreement with VASP.", "The ground state's values with spin–orbit coupling are our DFT code's without it, plus the changes that VASP finds in r²SCAN, since our DFT code can't add it with our PAW files that hold 4f electrons in the core."], "structure": {"cell": {"a": 6.297}, "sites": [["Tb", "4a", 0, 0, 0], ["Po", "4b", 0.5, 0.5, 0.5]], "relaxed_in": "r²SCAN+rVV10", "starting_structure": "a measured one from the Crystallography Open Database"}, "values": {"plasma_frequency_eV": 5.56, "rms_fermi_velocity_1e5_m_per_s": 7.57, "resistivity_times_mean_free_path_1e-16_ohm_m2": 12.7}, "ground_state": {"method": "r²SCAN+rVV10", "program": "our DFT code", "energy_above_hull_meV_per_atom": 66, "magnetic_order_without_4f_moments": "none"}, "notes_on_the_results": {"notes": ["On their own k-mesh, these sums have 0.64 states per eV and atom at the Fermi level.", "The remaining notes are on the crystal's structure and ground state.", "The crystal lies 66 meV per atom above another structure of this formula, one built by analogy with a form of TbTe, in space group P-6m2."]}, "run_times": {"this_property": ["Our DFT code, r²SCAN+rVV10 single point with band energies, 3 runs (2 atoms, 9×9×9 k-mesh): from 4 s (bands at 56 k-points) to 9 s (bands at 320 k-points) on 4 vCPUs (AMD EPYC), summing to 18 s.", "BoltzTraP2, band interpolation and Boltzmann transport, 2 runs (2 atoms, 6 bands): 9 s (56 irreducible k-points) and 10 s (120 irreducible k-points) on 4 vCPUs (Intel Xeon).", "Together these used 2.5 vCPU-minutes."]}}